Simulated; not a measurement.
{"formula": "ErHCl", "space_group": "R-3m", "property": "Seebeck coefficient against doping and temperature", "of": {"carriers": "electrons"}, "method": {"name": "Boltzmann equation at a constant relaxation time, on HSE06's bands without spin–orbit coupling, as our own script fitted them to its levels and r²SCAN's", "program": "Our DFT code and BoltzTraP2 26.3.1", "known_error": "In our tests on five undoped semimetals at 300 K, it had the wrong sign in two, and missed the measured coefficients by 8 to 79 μV/K, while it gave another, Fe₂VAl, a false gap of about 1 eV. In later tests with our DFT code on ScAs and WSi₂, whose bands overlap by over 1 eV, it had the right signs, and missed their small coefficients by up to 7 μV/K. Our only test on a doped crystal whose bands overlap by over 0.1 eV in r²SCAN was Cu₃SbSe₄, which is really a semiconductor, and there it missed measured coefficients by up to 370 μV/K. Those tests were with spin–orbit coupling."}, "notes": ["BoltzTraP2 interpolated the bands from 552 k-points that symmetry leaves distinct, and misses further points near the edges by about 1 meV.", "Each mass is that of one parabolic band with as many electrons and the same conductivity or Seebeck coefficient. Those are of the electrons alone, and count the undoped crystal's own among them.", "While one sign of carrier conducts, the coefficient depends on how the relaxation time changes with energy, and not on its length. The second set of values has scattering in proportion to the density of states, which in doped crystals missed measurements by more, nearly always falling short, and sometimes had the wrong sign. Among undoped semimetals it had the measured sign in CoSi, NbP, NbAs, TaAs and ScAs, but on r²SCAN's bands not in Fe₂VAl.", "Doping only moves the Fermi level in the static crystal's bands, which is crude at 10²¹ per cm³. Phonon drag and polarons are left out, and whether the crystal can be so doped or so heated isn't calculated.", "The remaining notes are on the crystal's structure and ground state.", "Er is calculated as trivalent, with its 4f electrons held in the core, so their moment and levels are left out. Its PAW file is pslibrary's, regenerated with an added f projector that was set by agreement with VASP."], "caution": "Some of these results are doubtful; see the notes after them.", "values": {"net_doping_per_cm3": [1e+18, 1e+19, 1e+20, 1e+21], "seebeck_coefficient_microvolt_per_K": {"300 K": [-22, -22, -23, -22], "600 K": [-30, -31, -33, -38], "900 K": [-33, -33, -36, -49]}, "seebeck_coefficient_with_scattering_by_density_of_states_microvolt_per_K": {"300 K": [60, 59, 48, -13], "600 K": [101, 101, 98, 25], "900 K": [94, 94, 96, 68]}, "seebeck_coefficient_by_axis_microvolt_per_K": {"a": {"300 K": [-21, -21, -23, -22], "600 K": [-29, -30, -32, -39], "900 K": [-32, -32, -36, -49]}, "c": {"300 K": [-51, -50, -39, 4], "600 K": [-89, -88, -77, -13], "900 K": [-112, -111, -100, -33]}}, "conductivity_over_relaxation_time_1e18_per_ohm_m_s": {"300 K": [49, 49, 51, 68], "600 K": [50, 50, 52, 68], "900 K": [52, 52, 53, 68]}, "conductivity_over_relaxation_time_by_axis_1e18_per_ohm_m_s": {"a": {"300 K": [71, 72, 74, 100], "600 K": [74, 74, 76, 100], "900 K": [77, 77, 79, 100]}, "c": {"300 K": [3.4, 3.4, 3.7, 4.2], "600 K": [2.6, 2.6, 2.8, 3.8], "900 K": [2.1, 2.1, 2.3, 3.3]}}, "undoped_seebeck_coefficient_microvolt_per_K": {"300 K": -22, "600 K": -30, "900 K": -33}, "undoped_seebeck_coefficient_with_scattering_by_density_of_states_microvolt_per_K": {"300 K": 60, "600 K": 101, "900 K": 94}, "undoped_seebeck_coefficient_by_axis_microvolt_per_K": {"a": {"300 K": -21, "600 K": -29, "900 K": -32}, "c": {"300 K": -51, "600 K": -89, "900 K": -112}}, "undoped_conductivity_over_relaxation_time_1e18_per_ohm_m_s": {"300 K": 49, "600 K": 50, "900 K": 52}, "undoped_conductivity_over_relaxation_time_by_axis_1e18_per_ohm_m_s": {"a": {"300 K": 71, "600 K": 74, "900 K": 77}, "c": {"300 K": 3.4, "600 K": 2.6, "900 K": 2.1}}, "undoped_carriers_of_each_sign_per_cm3": {"300 K": 4.4e+20, "600 K": 4.7e+20, "900 K": 5.1e+20}, "fermi_level_above_the_conduction_band_bottom_eV": {"300 K": [0.09, 0.1, 0.11, 0.2], "600 K": [0.08, 0.08, 0.09, 0.19], "900 K": [0.05, 0.05, 0.07, 0.18]}, "conductivity_mass_in_electron_masses": {"300 K": [0.86, 0.86, 0.87, 0.94], "600 K": [0.9, 0.9, 0.91, 0.95], "900 K": [0.93, 0.93, 0.94, 0.98]}, "seebeck_mass_in_electron_masses": {"300 K": [2.2, 2.2, 2.2, 2.0], "600 K": [2.1, 2.1, 2.0, 1.9], "900 K": [1.9, 1.9, 1.9, 1.8]}, "highest_power_factor_over_relaxation_time_1e10_W_per_m_K2_s": {"300 K": 3.4, "600 K": 9.9, "900 K": 16}, "doping_at_that_power_factor_per_cm3": {"300 K": 6e+20, "600 K": 1e+21, "900 K": 1e+21}, "seebeck_coefficient_at_that_power_factor_microvolt_per_K": {"300 K": -24, "600 K": -38, "900 K": -49}, "overlap_of_these_bands_eV": 0.58}, "structure": {"cell": {"a": 3.676, "c": 26.955}, "sites": [["Er", "6c", 0, 0, 0.1172], ["H", "6c", 0, 0, 0.1971], ["Cl", "6c", 0, 0, 0.3885]], "relaxed_in": "r²SCAN+rVV10", "starting_structure": "a measured one from the Crystallography Open Database"}, "ground_state": {"method": "r²SCAN+rVV10", "program": "our DFT code", "energy_above_hull_meV_per_atom": 0, "magnetic_order_without_4f_moments": "none"}, "notes_on_the_results": {"notes": ["The bands are r²SCAN's, corrected by a fit to HSE06's own levels at 62 k-points. Near the edges the fit misses a point that is left out of it by about 1 meV, on average.", "The bands have an overlap of 0.58 eV, against an overlap of 0.61 eV in r²SCAN. A narrow gap or an overlap can change much with the method, and these results with it. The 4f electrons of Er are held in the core. That leaves out their moments, which would scatter the carriers, and their levels, which may lie in the gap and trap them.", "Within 0.3 eV of their bottom, the conduction bands have minima at the zone-boundary point k = (0.5, 0, 0.5) (3 valleys). Here k is in the reciprocal axes of the conventional cell. Valleys with a barrier of under 15 meV between them count as one.", "These bands leave out spin–orbit coupling, which our DFT code can't give with the PAW files that we made to hold 4f in the core. It would change the coefficient wherever it splits or moves a band's edge. In VASP's r²SCAN, the bands have an overlap of 0.52 eV with it, and an overlap of 0.61 eV without.", "If the real crystal has a gap, even HSE06 may leave it too narrow or closed, since the structure was relaxed without one, which can move the bonds that set it.", "The undoped crystal's own electrons and holes change the coefficient by 10 μV/K or more up to 10²¹ per cm³ at 300 K, up to 10²¹ at 600 K and up to 10²¹ at 900 K, and the second set's often at heavier doping and lower temperature too. Those values hang on the overlap, and on giving electrons and holes the same relaxation time.", "The undoped values hang on the overlap, and the coefficient above all on the assumption that electrons and holes have the same relaxation time. At 300, 600 and 900 K the two sets disagree even in its sign, so the bands alone don't settle it.", "The values without an axis are for grains of all orientations side by side. It can conduct under 5% as well along c as it does at best, so the coefficient there is of little use, and a few carriers of the other sign can set it.", "The highest power factor is sought among the dopings of 10¹⁷ to 10²¹ per cm³ that give the coefficient the carriers' own sign, and leave the Fermi level within 0.5 eV of the overlap. At 600 and 900 K it is still rising at one of those limits. At 300, 600 and 900 K its coefficient is under 100 μV/K in size, so the carriers' own conduction of heat would leave a poor thermoelectric."]}, "run_times": {"this_property": ["Our DFT code, r²SCAN single point, 2 runs (6 atoms): 5 s (100 k-points) and 11 s (1,024 k-points) on 4 vCPUs (AMD EPYC).", "Our DFT code, r²SCAN single point with band energies, 8 runs (6 atoms): from 7 s (512 k-points, bands at 19 k-points) to 18 s (578 k-points, bands at 282 k-points) on 4 vCPUs (AMD EPYC), summing to 94 s.", "Our DFT code, r²SCAN single point with band energies (6 atoms, 512 k-points, bands at 713 k-points): 9 s on 16 vCPUs (AMD EPYC).", "Gaussian-process model of a hybrid's correction to the bands, 3 runs: 1 to 2 s each on 4 vCPUs (AMD EPYC), summing to 5 s.", "Our DFT code, HSE06 single point with band energies, 2 runs (6 atoms, 100 k-points, light settings): 2.0 min (bands at 20 k-points) and 2.7 min (bands at 28 k-points) on 16 vCPUs (AMD EPYC).", "BoltzTraP2, band interpolation and Boltzmann transport (6 atoms, 5 bands, 552 irreducible k-points): 7 s on 4 vCPUs (AMD EPYC).", "BoltzTraP2, band interpolation and search for valleys (6 atoms, 5 bands, 552 irreducible k-points): 6 s on 4 vCPUs (AMD EPYC).", "Together these used 86 vCPU-minutes."]}}